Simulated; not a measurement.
{"material": "amorphous Ge₁₀Te₉₀", "family": "selector and phase-change alloys", "design": {"base": "Te", "second": "Ge", "second_percent": 10, "third": null, "third_percent": 0, "fourth": null, "fourth_percent": 0}, "nominal_atomic_percent": {"Ge": 10.0, "Te": 90.0}, "method": "A learned potential (a NEP) cooled 6 melts of about 100 atoms (starting temperature 1200 K) at 0.7 K/ps, under 0.3 GPa, and another, PET-MAD, annealed them. r²SCAN+rVV10 then relaxed each glass's atoms and volume at 0 K. The melts were cooled under a load, which was chosen to bring six trial glasses near their measured densities. So fast a quench leaves more disorder than a real glass has, and the composition may really crystallise or unmix. The cells were relaxed in r²SCAN+rVV10 at one k-point, without spin, first by VASP and then more tightly by our DFT code, which moved a cell's atoms by up to 1.67 Å. The density, the neighbours, the spectrum and HSE06's levels are our DFT code's, of the cells as it left them. The moduli, the formation energy and any dielectric constant are VASP's, of the cells as VASP had left them. A cell counts as relaxed if no force is over 0.15 eV/Å. A learned potential proposes how the ions follow a strain or a field, and directions in which it slides are pinned. That can leave one cell's modulus a fifth too high. The moduli are Voigt's averages, an upper bound. Neighbours are counted within 0.4 Å of the sum of their covalent radii but not across four-membered rings, and their means are over the atoms. The mean bond length averages each kind of bond's median. The formation energy is from the elements' crystals and molecules, whose runs had their own cutoff and k-meshes, with no correction. The electrons' responses are plain r²SCAN's. The spectrum is our DFT code's, of independent electrons on a 2×2×2 mesh, with the empty bands raised by HSE06's shift. Tauc's line is fitted where α is 100,000 to 400,000 per cm. The index is at 1550 nm, from that spectrum alone. The index leaves out the defects' absorption, below the Tauc gap or under 0.25 eV in r²SCAN. A nearly gapless cell's index can be a fifth from the others'. The gap between a cell's HSE06 levels is left out where its gap at Γ in r²SCAN+rVV10 is under 0.25 eV, as such a cell may have a lower state with spin. In plain r²SCAN the mean gap of the cells whose HSE06 gaps are given is 0.59 eV at Γ, but 0.40 eV on the spectrum's mesh, so a gap at Γ can overstate a cell's band gap.", "check_against_measurements": {"summary": "Against measurements on chalcogenide films and glasses, this method's mean error, and its root-mean-square error in a change, were: density 3% low and 4% (32 cases, and 1 with no value); Young's modulus 14% low and 20% (32 cases); index 7% high and 11% (18 cases); dielectric constant κ 4% high and 24% (8 cases, and 2 with no value); Tauc gap 22% low and 29% (27 cases). Over amorphous materials of all sorts, they were 1% high and 2% for 50 bond lengths, and 1% high and 13% for 53 coordination numbers. Between like materials the Tauc gap did no better than predicting no change. There were too few cases to judge dielectric constant κ. No formation energy or thermal conductivity was compared. The check didn't have our DFT code's relaxation, spectra and levels, so the errors with those are untested.", "properties": {"density": {"bar": "met", "least_change_taken_as_resolved": "10%"}, "Young's modulus": {"bar": "missed, with an error in a change of 20%, against a bar of 13% and 44% for predicting no change", "least_change_taken_as_resolved": "22%"}, "refractive index": {"bar": "missed, with an error in a change of 11%, against a bar of 3.5% and 22% for predicting no change", "least_change_taken_as_resolved": "13%"}, "mean bond length": {"bar": "missed, with an error in a change of 2.7% among films, against a bar of 2% and 22% for predicting no change", "least_change_taken_as_resolved": "4%"}, "mean coordination number": {"bar": "missed, with an error in a change of 13% (15% among films), against a bar of 10% and 69% for predicting no change", "least_change_taken_as_resolved": "17%"}}, "failed": {"Tauc gap, between like materials": "an error in a change of 29%, against a bar of 9% and 24% for predicting no change"}}, "density_g_per_cm3": {"mean": 5.579, "standard_error": 0.023, "cells": 6}, "youngs_modulus_gpa": null, "refractive_index": {"mean": 4.758, "standard_error": 0.104, "cells": 6}, "tauc_gap_ev": {"mean": 0.605, "standard_error": 0.044, "cells": 6}, "mean_coordination": {"mean": 2.387, "standard_error": 0.016, "cells": 6}, "mean_bond_length_angstrom": {"mean": 2.77, "standard_error": 0.005, "cells": 6}, "formation_energy_ev_per_atom": {"mean": 0.107, "standard_error": 0.002, "cells": 6}, "reuss_lower_bound_on_youngs_modulus_gpa": null, "neighbours": {"Ge": {"Ge": {"number": 0.1, "median_distance_angstrom": 2.507}, "Te": {"number": 3.733, "median_distance_angstrom": 2.633}}, "Te": {"Ge": {"number": 0.415, "median_distance_angstrom": 2.633}, "Te": {"number": 1.811, "median_distance_angstrom": 2.835}}}, "spectrum": {"note": "Near and below the gap it includes the defect states that so fast a quench leaves. There one cell's transition can dominate, and so coarse a mesh can exaggerate it. Points that those lowest transitions dominate are left out.", "photon_energy_ev": [0.1, 1.1, 1.6, 2.1, 2.6, 3.1, 3.6], "epsilon_2": [0.0, 9.579, 17.336, 20.977, 19.352, 15.556, 11.425]}, "each_cells_hse06_gap_between_levels_at_gamma_ev": [0.94, null, null, 0.834, 0.896, null], "hse06_shift_of_the_spectrum_ev": 0.292, "each_cells_refractive_index": [4.587, 4.848, 4.796, 4.94, 5.033, 4.324], "notes_on_the_results": {"why_null": "Values of youngs_modulus_gpa and reuss_lower_bound_on_youngs_modulus_gpa that aren't known to be sound are left out.", "remarks": ["Cell 1 gave no response to a field. The electrons didn't reach self-consistency.", "Cell 2 gave no response to a field. As VASP had left it, its gap in r²SCAN is under 0.25 eV, which is too narrow for a finite field.", "Cell 3 gave no response to a field. As VASP had left it, its gap in r²SCAN is under 0.25 eV, which is too narrow for a finite field.", "Cell 4 gave no response to a field. As VASP had left it, its Born charges missed their sum rule by over 0.1 e an atom, as a stalled run's can, and it is left out.", "HSE06's highest filled and lowest empty levels at Γ may be a defect's.", "HSE06's shift is how much further apart it puts the six levels on each side of the gap, on average, than r²SCAN does.", "Tauc's line is fitted to the cells' mean r²SCAN spectrum of independent electrons, raised by HSE06's shift, where α is 100,000 to 400,000 cm⁻¹.", "The cells that have a spectrum have a mean density of 5.579 g/cm³.", "These cells' mean spectrum absorbs at the index's wavelength (α is about 30,000 cm⁻¹), so that figure is the real part."]}, "run_times": ["melt and quench on a learned NEP in LAMMPS, and an anneal on PET-MAD-S 1.6, 6 runs (100 atoms): 616 to 1,425 s each on 4 vCPUs (AMD EPYC, Intel Xeon).", "r²SCAN+rVV10 relaxation in our DFT code, 6 runs (100 atoms): 222 to 1,266 s each on 8 vCPUs (Intel Xeon).", "r²SCAN optical spectrum and HSE06 levels in our DFT code, 6 runs (100 atoms): 163 to 391 s each on 16 vCPUs (AMD EPYC, Intel Xeon)."]}